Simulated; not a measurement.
{"formula": "Sc2RhPd", "space_group": "Fm-3m", "property": "orbital make-up of the electronic states", "method": {"name": "r²SCAN, with Löwdin's projections of the states", "program": "our DFT code", "known_error": "In our tests on 61 crystals, our DFT code and VASP agreed within 0.05 eV on a centre and 1 point on a share nine times in ten, but another choice of orbitals often changes a share by 10 to 60% of itself, and typically moves a centre by 0.1 eV, or by 0.3 for an early metal's d and 0.7 for a metal's p."}, "notes": ["Our DFT code projects the states on free atoms' orbitals, made orthogonal by Löwdin's method, and our own script averages over energy, so counts and shares are approximate.", "A shell's centre is the mean energy of the middle 80% of its filled states, over all its element's atoms, and its marks are the means around their 10% and 90% points. Its count includes its share of the bonds, so a formally empty shell has one too.", "Energies are from the Fermi level, and states are counted down to −12 eV, or −17 for Sc 3d. A shell may have gaps between its marks, so its centre is a mean and needn't be a level. Weight in a distant band can pull a mark far out, and the centre too.", "Densities of states are of both spins, and are converged to about 5%, except beside narrow peaks and in dips. Those at the Fermi level are averaged over about 0.1 eV, so beside a steep edge they take in its tail.", "The rest of the states lies in shells that aren't named, such as most elements' outer s, or in no orbital, as between the atoms. Most metals' empty p shells aren't projected on, so their neighbours' counts and shares take in part of that weight.", "The d shell of Sc is wide enough to take in part of the neighbours' states, so its weight in the filled states and at the Fermi level can be too high."], "values": {"filled_shells": {"Sc 3d": {"electrons_per_atom": 1.8, "centre_eV": -2.63, "lower_mark_eV": -4.5, "upper_mark_eV": -0.4}, "Rh 4d": {"electrons_per_atom": 8.4, "centre_eV": -2.81, "lower_mark_eV": -4.2, "upper_mark_eV": -1.9}, "Pd 4d": {"electrons_per_atom": 9.3, "centre_eV": -3.89, "lower_mark_eV": -4.6, "upper_mark_eV": -2.4}}, "states_at_the_fermi_level_per_eV_per_atom": 0.53, "mean_states_per_eV_per_atom_in_ranges_from_the_fermi_level": {"−1.5 to 0 eV": 0.41, "−0.3 to 0 eV": 0.51, "0 to 0.3 eV": 0.62, "0 to 1.5 eV": 0.98}, "shares_at_the_fermi_level_percent": {"Sc 3d": 44, "Rh 4d": 18, "Pd 4d": 10, "the rest": 28}, "states_at_the_fermi_level_per_eV_per_atom_of_its_element": {"Sc 3d": 0.47, "Rh 4d": 0.37, "Pd 4d": 0.22}}, "structure": {"cell": {"a": 6.504}, "sites": [["Sc", "8c", 0.25, 0.25, 0.25], ["Rh", "4a", 0, 0, 0], ["Pd", "4b", 0.5, 0.5, 0.5]], "relaxed_in": "r²SCAN", "starting_structure": "a calculated one from the Alexandria database"}, "ground_state": {"method": "r²SCAN", "program": "our DFT code", "energy_above_hull_meV_per_atom": 16, "magnetic_order": "none"}, "notes_on_the_results": {"notes": ["Within 1.5 eV of the Fermi level the density of states, per eV and atom and averaged over about 0.1 eV, is highest (1.57) at +1.30 eV. Within 1.5 eV of the Fermi level it is lowest (0.34) at −1.20 eV.", "The remaining notes are on the crystal's structure and ground state.", "Another structure of this formula, one from OQMD in space group P4/mmm, lies 9 meV per atom below the crystal."]}, "run_times": {"this_property": ["Our DFT code, r²SCAN single point with density of states (4 atoms, 10×10×10 k-mesh, 18×18×18 k-mesh for the density of states): 12 s on 4 vCPUs (AMD EPYC)."]}}